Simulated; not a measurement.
{"reaction": "TeHPh → Te + C6H6", "what": "Reductive elimination of H–Ph from hydrido(phenyl)tellurium, in the gas", "ligands": {"Ph": "phenyl"}, "about": "Each species is calculated as one uncharged molecule in vacuum, in its lowest form found, whatever its form in a real solid, liquid or vapour. Molecules are chosen to fill series, and some have never been made.", "series": ["Reductive elimination of H–Ph from MHPh, in the gas", "Reductive elimination of H–X from TeHX, in the gas"], "method": {"program": "The DFT code, in Gaussian basis sets, with all electrons and scalar relativity (X2C).", "structures": "Shapes, conformers and spins were searched with the learned potential OrbMol-v2. The lowest few of each spin were then relaxed in PBE0-D3(BJ), which also gave the harmonic vibrations. That used x2c-TZVPPall on C and H, and the energies' basis on other atoms.", "energies": "Single points on those structures, each with a search for lower electronic states, in x2c-TZVPPall (quadruple zeta from K on) with added diffuse functions, and with no counterpoise correction. Open shells are unrestricted, and so is a singlet where that lowers it. Each species has the spin that is lowest in ωB97M-V, which is the main method. ωB97M(2) is a double hybrid.", "CCSD(T)": "On restricted Hartree–Fock orbitals, in x2c-TZVPPall, plus MP2's change on going to x2c-QZVPPall with added diffuse functions. Hf to Hg instead have cc-pwCVTZ-PP and cc-pwCVQZ-PP, with core potentials. The valence is correlated, with any shells just under it, and the rest is frozen. It isn't extrapolated to a complete basis.", "thermal_terms": "An ideal gas at 1 bar, of rigid rotors with PBE0-D3(BJ)'s unscaled harmonic vibrations. The entropy of modes under about 100 cm⁻¹ is damped by Grimme's formula. Only one conformer counts, so entropies and free energies of floppy molecules are rough. All the methods share these terms, and the spin–orbit shift.", "charges_and_bond_orders": "Intrinsic charges and spin populations come from the DFT code's own form of intrinsic atomic orbitals, and bond orders are Wiberg–Mayer indices in similar orbitals.", "spin_orbit_coupling": "Only degenerate radicals' first-order lowering is counted, from their PBE0 orbitals, or for a free atom from the DFT code's built-in PBE atom."}, "check_against_measurements": "This reaction counts as unchecked, as the check had too few cases like it. On 16 measured enthalpies of reductive elimination (of H2, CH4, SiH4 or a halogen, mostly from groups 13 and 14), ωB97M-V is off by a mean of 11 kJ/mol (3.7%), and passes the marks that were set beforehand.", "check_of_the_search": "Of 139 random reactions that were searched again, with 2.5 times the effort and other random starts, 0 of 263 species and 2 of 32 saddles came out over 4 kJ/mol lower. The largest fall in a barrier was 41 kJ/mol (13%). The reaction enthalpies moved by a mean of 0.1 kJ/mol (0.04%). That leaves out 1 whose repeat hadn't ended.", "doubts": ["Te has a degenerate ground state, whose spin–orbit lowering (about 27 kJ/mol to first order) is treated only roughly, and may be missed in part or wholly. Every method shares that error."], "products_less_reactants": {"enthalpy_at_298_K_kJ_per_mol": {"ωB97M-V": 61.2, "PBE0-D3(BJ)": 75.0, "r²SCAN-D4": 69.1, "ωB97M(2)": 73.6, "CCSD(T)": 70.0}, "agreement": "The 5 values agree on its sign. They span 14 kJ/mol, or 23% of ωB97M-V's.", "its_parts_kJ_per_mol": {"ωB97M-V electronic energy": 77.8, "spin–orbit shift": -26.6, "PBE0-D3(BJ) zero-point energy": 10.4, "heating to 298 K": -0.4}, "PBE0-D3(BJ)_entropy_at_298_K_J_per_mol_K": 93, "ωB97M-V_Gibbs_energy_at_1_bar_kJ_per_mol": {"298 K": 33, "500 K": 14, "700 K": -5}, "D3(BJ)_dispersion's_part_of_PBE0's_value_kJ_per_mol": 10.6}, "barrier": {"path": "One step, in the reactant's spin, in which a hydrogen moves from the centre to the ligand, which leaves. No other mechanism was searched, and one may be faster. No saddle in the product's spin was searched, nor the crossing to it, so the real rate may be higher or lower by powers of ten.", "search": "It's the lowest found in 16 tries with the learned potential OrbMol-v2, refined in PBE0-D3(BJ). It was followed downhill to both sides in PBE0-D3(BJ) too.", "check_against_measurements": "This reaction counts as unchecked, as the check had too few cases like it. A check on 9 measured activation energies (of β-hydride elimination from alkyls of B, Al and Ga, and of the decay of SiH4, Si2H6 and GeH4) missed its marks, as only 5 gave a saddle in PBE0. With ωB97M-V added for such saddles, 9 of the same cases give one, and ωB97M-V is off by a mean of 10 kJ/mol (6.3%), and most on Si2H6, whose saddle lies under its products. Its changes between like molecules are 83% off, and too few are clear for a verdict.", "notes": ["The saddle is a singlet, and leads to products of that spin or to their complex. Reaching the triplet product needs a change of spin, and a saddle in that spin may lie lower."], "from_the_separate_reactants_to_the_saddle_without_tunnelling": {"enthalpy_at_298_K_kJ_per_mol": {"ωB97M-V": 136.2, "PBE0-D3(BJ)": 123.5, "r²SCAN-D4": 116.5, "ωB97M(2)": 134.1, "CCSD(T)": 131.5}, "agreement": "The 5 values agree on its sign. They span 20 kJ/mol, or 14% of ωB97M-V's.", "its_parts_kJ_per_mol": {"ωB97M-V electronic energy": 144.1, "spin–orbit shift": -2.0, "PBE0-D3(BJ) zero-point energy": -3.9, "heating to 298 K": -2.0}, "PBE0-D3(BJ)_entropy_at_298_K_J_per_mol_K": -14, "ωB97M-V_Gibbs_energy_at_1_bar_kJ_per_mol": {"298 K": 140, "500 K": 142, "700 K": 145}, "D3(BJ)_dispersion's_part_of_PBE0's_value_kJ_per_mol": 0.4}, "saddle_in_PBE0-D3(BJ)": {"imaginary_wavenumber_cm⁻¹": 822, "breaking": [{"bond": "Te–H", "length_Å": 1.775, "order": 0.54}, {"bond": "Te–C", "length_Å": 2.23, "order": 0.78}], "forming": [{"bond": "C–H", "length_Å": 1.381, "order": 0.4}], "moving_hydrogen's_intrinsic_charge_e": 0.17, "centre's_intrinsic_charge_e": -0.11, "atoms_Å": "Te 0.000 0.000 0.000; H 0.178 -0.795 -1.578; C 1.380 0.766 -2.744; C 2.400 0.795 -3.677; C 3.439 -0.123 -3.612; C 3.452 -1.086 -2.611; C 2.441 -1.130 -1.669; C 1.409 -0.185 -1.718; H 0.564 1.475 -2.792; H 2.382 1.542 -4.462; H 4.234 -0.095 -4.347; H 4.256 -1.810 -2.563; H 2.441 -1.881 -0.891"}}, "rates": {"method": "Transition-state theory for this one path, with no tunnelling or recrossing. It's capped where the step or its reverse would outrun the collisions of hard spheres 5 Å across. No saddle in the product's spin was searched, nor the crossing to it, so the real rate may be higher or lower by powers of ten. It's the forward rate alone, in the high-pressure limit, so a small molecule at a reactor's pressure can be far slower, and a surface far faster. The rates aren't checked against measurements, and an error of 10 kJ/mol changes one 8-fold at 300 °C. The methods share their entropies, whose error can be tenfold too, and isn't in the spread.", "200 °C": {"log10_of_the_rate_per_s": {"ωB97M-V": -2.7, "PBE0-D3(BJ)": -1.3, "r²SCAN-D4": -0.5, "ωB97M(2)": -2.5, "CCSD(T)": -2.2}, "spread_across_methods_in_powers_of_ten": 2.2, "in_ωB97M-V": {"set_by": "the saddle", "ΔH_kJ_per_mol": 135, "log10_of_the_prefactor_of_exp(−ΔH/RT)_per_s": 12.2}}, "300 °C": {"log10_of_the_rate_per_s": {"ωB97M-V": 0.0, "PBE0-D3(BJ)": 1.2, "r²SCAN-D4": 1.8, "ωB97M(2)": 0.2, "CCSD(T)": 0.5}, "spread_across_methods_in_powers_of_ten": 1.8, "in_ωB97M-V": {"set_by": "the saddle", "ΔH_kJ_per_mol": 134, "log10_of_the_prefactor_of_exp(−ΔH/RT)_per_s": 12.3}}, "400 °C": {"log10_of_the_rate_per_s": {"ωB97M-V": 1.9, "PBE0-D3(BJ)": 2.9, "r²SCAN-D4": 3.5, "ωB97M(2)": 2.1, "CCSD(T)": 2.3}, "spread_across_methods_in_powers_of_ten": 1.5, "in_ωB97M-V": {"set_by": "the saddle", "ΔH_kJ_per_mol": 134, "log10_of_the_prefactor_of_exp(−ΔH/RT)_per_s": 12.3}}}, "species": [{"species": "TeHPh", "name": "hydrido(phenyl)tellurium", "formula": "C6H6Te", "spin": "singlet", "starts_relaxed": {"by the learned potential": 24, "by DFT, until clearly higher": 1}, "in_PBE0-D3(BJ)": {"bonds_to_the_centre": [{"ligand": "H", "count": 1, "distances_Å": {"Te–H": 1.66}, "bond_order": 0.98, "relaxed_force_constant_N_per_m": 268, "ligand's_intrinsic_charge_e": -0.02}, {"ligand": "Ph", "count": 1, "distances_Å": {"Te–C": 2.116}, "bond_order": 0.97, "relaxed_force_constant_N_per_m": 242, "ligand's_intrinsic_charge_e": -0.14}], "angles_degrees": {"C–Te–H": [94]}, "centre's_charge_e": {"intrinsic": 0.16, "Bader": 0.46}, "dipole_moment_D": 1.43, "highest_filled_level_eV": -6.26, "orbital_gap_eV": 5.29, "zero_point_energy_kJ_per_mol": 254.7, "entropy_at_298_K_J_per_mol_K": 358, "strongest_harmonic_infrared_bands_[cm⁻¹,km/mol]": [[661, 29], [718, 40], [768, 27], [2134, 47], [3209, 14]], "atoms_Å": "Te 0.000 0.000 0.000; H -0.992 -1.054 -0.814; C 1.468 0.926 -2.520; C 2.460 0.924 -3.490; C 3.480 -0.014 -3.441; C 3.510 -0.951 -2.420; C 2.521 -0.954 -1.447; C 1.493 -0.019 -1.500; H 0.672 1.659 -2.558; H 2.435 1.661 -4.284; H 4.254 -0.013 -4.199; H 4.307 -1.683 -2.375; H 2.546 -1.683 -0.648"}}, {"species": "Te", "name": "tellurium atom", "formula": "Te", "spin": "triplet", "⟨S²⟩_in_ωB97M-V": 2.003, "spins_tried": ["singlet", "triplet"], "electronic_energies_of_other_low_spins_over_this_one_kJ_per_mol": {"broken-symmetry singlet (a mixture of spins, with ⟨S²⟩ = 1.01 in ωB97M-V)": {"ωB97M-V": 29.7, "PBE0-D3(BJ)": 32.4, "r²SCAN-D4": 31.2, "ωB97M(2)": 35.5}}, "in_PBE0-D3(BJ)": {"centre's_intrinsic_spin_population": 2.0, "dipole_moment_D": 0.0, "highest_filled_level_eV": -6.29, "orbital_gap_eV": 2.26, "zero_point_energy_kJ_per_mol": 0.0, "entropy_at_298_K_J_per_mol_K": 183, "atoms_Å": "Te 0.000 0.000 0.000"}}, {"species": "C6H6", "name": "benzene", "formula": "C6H6", "smiles": "c1ccccc1", "spin": "singlet"}], "run_times": ["search over shapes, conformers and spins, with the learned potential OrbMol-v2, 2 runs (12 to 13 atoms): 19 to 47 s each on 4 vCPUs (AMD EPYC).", "PBE0-D3(BJ) relaxations and vibrations, in the DFT code (13 atoms): 137 s on 8 vCPUs (AMD EPYC).", "single points in four functionals, with PBE0's charges and bond orders, in the DFT code, 2 runs (13 atoms): 108 to 144 s each on 8 vCPUs (AMD EPYC).", "PBE0-D3(BJ) relaxations and vibrations, in the DFT code, 2 runs (1 to 12 atoms): 31 to 37 s each on 4 vCPUs (AMD EPYC).", "single points in four functionals, with PBE0's charges and bond orders, in the DFT code, 3 runs (1 to 12 atoms): 12 to 59 s each on 4 vCPUs (AMD EPYC).", "PBE0 single points without and with spin–orbit coupling, in the DFT code, 4 runs (1 to 13 atoms): 6 to 20 s each on 4 vCPUs (AMD EPYC).", "CCSD(T) in a triple-zeta basis, and MP2 in a quadruple-zeta one, in the DFT code, 3 runs (12 to 13 atoms): 21 to 127 s each on 16 vCPUs (AMD EPYC).", "CCSD(T) in a triple-zeta basis, and MP2 in a quadruple-zeta one, in the DFT code (1 atoms): 10 s on 4 vCPUs (AMD EPYC).", "search for the saddle point, with the learned potential OrbMol-v2 (13 atoms): 123 s on 4 vCPUs (AMD EPYC).", "PBE0-D3(BJ) saddle search and vibrations, in the DFT code (13 atoms): 291 s on 8 vCPUs (AMD EPYC)."]}